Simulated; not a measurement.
{"formula": "Ca3Si2O6(OH)2·2H2O", "space_group": "Cc", "property": "spin–orbit splittings at the band edges", "method": {"name": "r²SCAN with spin–orbit coupling", "program": "dft", "known_error": "In our tests on 11 semiconductors with no atom heavier than tellurium, r²SCAN's split-off energies were typically 5% under the measured ones (in Carrier and Wei, arXiv:cond-mat/0403409), while its gaps are usually too narrow, and its spin splittings have had only one test against measurement (Sakano et al., arXiv:1205.3005)."}, "notes": ["The bands, and so the gap, were made self-consistent with spin–orbit coupling, with no atom moved.", "Coordinates of k are in the reciprocal axes of the conventional cell.", "The remaining notes are on the crystal's structure and ground state.", "The gap in r²SCAN is typically 20 to 30% too narrow, by our tests."], "values": {"r²SCAN_gap_without_the_coupling_eV": 5.46, "r²SCAN_gap_with_the_coupling_eV": 5.46, "valence_top_at": "zone-boundary point k = (1, 0, 0)", "conduction_bottom_at": "Γ", "valence_spin_splitting_meV": 0, "valence_spin_splitting_coefficient_α_eV_Å": "under 0.05", "conduction_spin_splitting_meV": 0, "conduction_spin_splitting_coefficient_α_eV_Å": "under 0.05"}, "structure": {"cell": {"a": 16.213, "b": 5.627, "c": 11.609, "beta": 126.35}, "sites": [["Ca", "4a", 0, 0.2001, 0], ["Ca", "4a", 0.1189, 0.2193, 0.8214], ["Ca", "4a", 0.1836, 0.2877, 0.5786], ["H", "4a", 0.298, 0.3005, 0.1578], ["H", "4a", 0.3267, 0.367, 0.0539], ["H", "4a", 0.3234, 0.155, 0.5223], ["H", "4a", 0.3497, 0.0225, 0.7887], ["H", "4a", 0.4062, 0.2624, 0.9519], ["H", "4a", 0.4376, 0.1127, 0.0851], ["Si", "4a", 0.2223, 0.2315, 0.2889], ["Si", "4a", 0.4739, 0.1971, 0.7893], ["O", "4a", 0.0346, 0.0599, 0.3691], ["O", "4a", 0.044, 0.477, 0.8939], ["O", "4a", 0.15, 0.0153, 0.1835], ["O", "4a", 0.1625, 0.4804, 0.2271], ["O", "4a", 0.246, 0.1554, 0.4455], ["O", "4a", 0.2678, 0.3592, 0.0575], ["O", "4a", 0.3309, 0.2317, 0.3107], ["O", "4a", 0.3644, 0.1944, 0.7764], ["O", "4a", 0.4367, 0.718, 0.5543], ["O", "4a", 0.4415, 0.1584, 0.6293]], "relaxed_in": "r²SCAN", "starting_structure": "a measured one from the Crystallography Open Database"}, "ground_state": {"method": "r²SCAN", "program": "dft", "energy_above_hull_meV_per_atom": 0, "magnetic_order": "none"}, "notes_on_the_results": {"notes": ["Without the coupling, neither edge is a threefold level that lies clear of the other bands, so no split-off energy is given.", "Spins at the valence edge: the band's two branches lie within 1 meV of each other. Near the zone-boundary point k = (1, 0, 0) they have no splitting that is linear in k, or one with a coefficient under 0.05 eV Å. The fit gives about 0.007, which is too small to be resolved here.", "Spins at the conduction edge: the band's two branches lie within 1 meV of each other. Near Γ they have no splitting that is linear in k, or one with a coefficient under 0.05 eV Å."]}, "run_times": {"this_property": ["r²SCAN+SOC single point with band energies (42 atoms, 24 k-points, with a search for the band edges over many further k-points): 2.0 min on 16 vCPUs (AMD EPYC)."]}}